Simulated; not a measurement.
{"material": "Cu₃Au(111) on AlF₃(11−20) (rhombohedral trifluoride structure)", "family": "metal films on oxides and halides", "design": {"metal": "Cu3Au(111)", "substrate": "AlF3(11-20)"}, "interface": "Cu₃Au(111) on AlF₃(11−20) (rhombohedral trifluoride structure)", "metal_structure": "L1₂", "model": "A clean film on a clean face, at 0 K. It is strained to a common cell with at least six of its atoms to a layer, and never to a smaller one or a multiple of that, even where the two lattices match, so it usually meets the face at many different sites. The work of adhesion is the work to part them, or twice the metal's surface energy if that is less. The contact angle follows from it by the Young–Dupré equation.", "method": "r²SCAN+rVV10 with PAW at 450 eV, in the DFT code. The learned potential PET-MAD searched for the face's reconstruction and the film's placing, and DFT relaxed the lowest that it found, with the ceramic's lower half held and the film's outer layers rigid. There is no dipole correction. Each material's crystal and surface energy, and an insulator's band edges, were calculated once beforehand, and aren't among this design's timed runs.", "check_against_measurements": {"summary": "The work of adhesion was compared with published wetting, mostly read at second hand (Harding 1970, Ogino 1973, Li 1992, Gladkikh 2015, and others). Nearly all is of liquid drops, whose works were divided by 0.78, the median ratio of the liquids' measured tensions to the calculated surface energies. On 46 pairs, changes were 0.73 J/m² off, against 0.84 for predicting none, but changes of substrate alone were no better than predicting none, and Fe, Co and Ni on silica came out about 1 J/m² too low. So the least change is supported only for a change of metal. A single contact angle, fitted to all pairs, does better, at 0.60. Pairs that reacted in the laboratory were left out, though some are allowed here, such as Ti on MgO. The angle was not scored, and the height and the barrier are unchecked. Three pairs that were found later, on Y₂O₃ and BaTiO₃, were missed by 0.4 to 0.6 J/m², and leave those figures nearly as they are. Only 16 of the listed crystals were compared, so the rest are unchecked, as are films of Sb, Bi and compounds.", "properties": {"work of adhesion": {"bar": "missed, with an error in a change of 0.73 J/m² where at most 0.45 was allowed, and 73% of signs right where 80% were needed", "least_change_taken_as_resolved": "0.8 J/m²"}}, "failed": {"a work of adhesion's change between two substrates": "an error in a change of 0.68 J/m², against a bar of 0.45 and 0.60 for predicting no change"}}, "warnings": ["The film is perfectly ordered, and none of its elements is let gather at a face. Its contact angle is only formal."], "work_of_adhesion_J_per_m2": 0.28, "work_to_part_J_per_m2": 0.28, "work_to_part_before_sides_relax_J_per_m2": 0.31, "work_to_part_by_PET_MAD_J_per_m2": 0.21, "given_back_as_sides_relax_J_per_m2": {"film": 0.0, "ceramic": 0.02}, "contact_angle_degrees": 146, "metal_surface_energy_J_per_m2": 1.63, "ceramic_surface_energy_mean_of_both_faces_J_per_m2": 1.27, "first_layer_above_highest_ceramic_atom_angstrom": 2.47, "first_layer_to_nearest_ceramic_atom": {"Au–F": {"least_angstrom": 2.97, "mean_angstrom": 3.2, "film_atoms": 6, "film_atoms_near_the_least": 4, "near_means_within_angstrom": 0.35}, "Au–Al": {"least_angstrom": 3.83, "mean_angstrom": 4.27, "film_atoms": 6, "film_atoms_near_the_least": 3, "near_means_within_angstrom": 0.35}, "Cu–F": {"least_angstrom": 2.51, "mean_angstrom": 3.15, "film_atoms": 18, "film_atoms_near_the_least": 6, "near_means_within_angstrom": 0.35}, "Cu–Al": {"least_angstrom": 3.95, "mean_angstrom": 4.26, "film_atoms": 18, "film_atoms_near_the_least": 11, "near_means_within_angstrom": 0.35}}, "in_the_top_angstrom_of_a_cell_of_the_bare_face": "3 F", "area_angstrom2": 138.5, "film_principal_strains": [0.0258, -0.059], "angle_as_laid_between_film_shortest_in_plane_bond_and_face_shortest_repeat_degrees": 0.0, "k_mesh": [5, 1, 1], "electron_barrier_with_HSE06_edges_eV": 1.94, "ceramic_HSE06_gap_on_its_mesh_eV": 10.71, "barrier_range_over_the_middle_atoms_eV": 0.4, "barrier_definition": "The bulk's HSE06 conduction edge, lined up on the electrostatic potential at the slab's middle atoms, less the slab's r²SCAN+rVV10 Fermi level. The range is the span of those atoms' line-ups. That span is between single sites of a thin, relaxed slab, and isn't the mean's error. In 173 test designs the innermost atoms alone moved the mean by at most about 0.25 eV.", "bulk_HSE06_and_r2SCAN_edges_seconds_on_16_CPUs": 45, "crystals": ["AlF₃ is indexed in R-3c, with a = 4.802 Å, c = 12.491 Å, as DFT relaxed it. It started from the Crystallography Open Database's entry 1000467, which PET-MAD relaxed first.", "Cu₃Au is indexed in Pm-3m, with a = 3.716 Å, as DFT relaxed it. It started from the Crystallography Open Database's entry 9013496, which PET-MAD relaxed first."], "structure_relaxed_by_PET_MAD": {"cell_angstrom": [[0.284, 4.994, 0.0], [-27.735, 0.0, 0.0], [0.0, 0.0, 29.852]], "elements": ["F", "F", "F", "F", "F", "F", "F", "F", "F", "F", "F", "F", "Al", "Al", "Al", "Al", "Al", "Al", "Al", "Al", "F", "F", "F", "F", "F", "F", "F", "F", "F", "F", "F", "F", "F", "F", "F", "F", "F", "F", "F", "F", "F", "F", "F", "F", "Al", "Al", "Al", "Al", "Al", "Al", "Al", "Al", "F", "F", "F", "F", "F", "F", "F", "F", "F", "F", "F", "F", "F", "F", "F", "F", "F", "F", "F", "F", "F", "F", "F", "F", "Al", "Al", "Al", "Al", "Al", "Al", "Al", "Al", "F", "F", "F", "F", "F", "F", "F", "F", "F", "F", "F", "F", "F", "F", "F", "F", "F", "F", "F", "F", "F", "F", "F", "F", "Al", "Al", "Al", "Al", "Al", "Al", "Al", "Al", "F", "F", "F", "F", "F", "F", "F", "F", "F", "F", "F", "F", "Cu", "Cu", "Cu", "Cu", "Cu", "Cu", "Cu", "Cu", "Cu", "Cu", "Cu", "Cu", "Cu", "Cu", "Cu", "Cu", "Cu", "Cu", "Au", "Au", "Au", "Au", "Au", "Au", "Cu", "Cu", "Cu", "Cu", "Cu", "Cu", "Cu", "Cu", "Cu", "Cu", "Cu", "Cu", "Cu", "Cu", "Cu", "Cu", "Cu", "Cu", "Au", "Au", "Au", "Au", "Au", "Au", "Cu", "Cu", "Cu", "Cu", "Cu", "Cu", "Cu", "Cu", "Cu", "Cu", "Cu", "Cu", "Cu", "Cu", "Cu", "Cu", "Cu", "Cu", "Au", "Au", "Au", "Au", "Au", "Au", "Cu", "Cu", "Cu", "Cu", "Cu", "Cu", "Cu", "Cu", "Cu", "Cu", "Cu", "Cu", "Cu", "Cu", "Cu", "Cu", "Cu", "Cu", "Au", "Au", "Au", "Au", "Au", "Au"], "positions_angstrom": [[-3.936, 0.872, 5.5], [-10.87, 0.872, 5.5], [-17.804, 0.872, 5.5], [-24.737, 0.872, 5.5], [-6.182, 4.122, 5.5], [-13.116, 4.122, 5.5], [-20.05, 4.122, 5.5], [-26.984, 4.122, 5.5], [-1.734, 0.0, 6.392], [-8.668, 0.0, 6.392], [-15.602, 0.0, 6.392], [-22.535, 0.0, 6.392], [-27.438, 4.937, 6.85], [-6.637, 4.937, 6.85], [-13.571, 4.937, 6.85], [-20.505, 4.937, 6.85], [-3.481, 0.057, 6.85], [-10.415, 0.057, 6.85], [-17.348, 0.057, 6.85], [-24.282, 0.057, 6.85], [-4.917, 4.994, 7.476], [-11.851, 4.994, 7.476], [-18.785, 4.994, 7.476], [-25.718, 4.994, 7.476], [-0.208, 1.531, 7.646], [-7.142, 1.531, 7.646], [-14.076, 1.531, 7.646], [-21.009, 1.531, 7.646], [-2.976, 3.464, 7.646], [-9.909, 3.464, 7.646], [-16.843, 3.464, 7.646], [-23.777, 3.464, 7.646], [-0.15, 3.963, 8.249], [-7.084, 3.963, 8.249], [-14.017, 3.963, 8.249], [-20.951, 3.963, 8.249], [-3.035, 1.031, 8.248], [-9.968, 1.031, 8.248], [-16.902, 1.031, 8.248], [-23.836, 1.031, 8.248], [-5.059, 2.497, 8.707], [-11.992, 2.497, 8.707], [-18.926, 2.497, 8.707], [-25.86, 2.497, 8.707], [-3.332, 2.525, 9.167], [-10.266, 2.525, 9.167], [-17.199, 2.525, 9.167], [-24.133, 2.525, 9.167], [-27.587, 2.47, 9.167], [-6.786, 2.47, 9.167], [-13.719, 2.47, 9.167], [-20.653, 2.47, 9.167], [-1.592, 2.497, 9.636], [-8.526, 2.497, 9.636], [-15.459, 2.497, 9.636], [-22.393, 2.497, 9.636], [-6.526, 0.996, 10.129], [-13.46, 0.996, 10.129], [-20.394, 0.996, 10.129], [-27.328, 0.996, 10.129], [-3.591, 3.998, 10.129], [-10.524, 3.998, 10.129], [-17.458, 3.998, 10.129], [-24.392, 3.998, 10.129], [-3.721, 1.544, 10.666], [-10.66, 1.542, 10.66], [-17.578, 1.543, 10.669], [-24.513, 1.54, 10.672], [-6.409, 3.452, 10.671], [-13.339, 3.449, 10.666], [-20.262, 3.452, 10.66], [-27.206, 3.451, 10.668], [-1.449, 5.003, 11.127], [-8.377, 5.02, 11.111], [-15.317, 4.989, 11.142], [-22.258, 4.971, 11.119], [-27.444, 4.966, 11.555], [-6.644, 4.976, 11.551], [-13.57, 4.962, 11.557], [-20.514, 4.96, 11.553], [-3.478, 0.032, 11.554], [-10.405, 0.032, 11.548], [-17.349, 0.028, 11.559], [-24.278, 0.019, 11.555], [-5.204, -0.006, 12.055], [-12.129, -0.015, 12.051], [-19.074, 0.011, 12.053], [-26.003, 0.0, 12.056], [-0.297, 1.46, 12.523], [-7.216, 1.47, 12.533], [-14.167, 1.45, 12.532], [-21.125, 1.48, 12.465], [-2.878, 3.532, 12.502], [-9.787, 3.509, 12.456], [-16.76, 3.543, 12.544], [-23.71, 3.523, 12.536], [-0.072, 4.046, 13.137], [-7.026, 4.075, 13.135], [-13.918, 4.037, 13.137], [-20.886, 4.037, 13.121], [-3.12, 0.956, 13.128], [-10.036, 0.948, 13.112], [-16.994, 0.952, 13.135], [-23.904, 0.927, 13.136], [-5.067, 2.494, 13.296], [-11.993, 2.437, 13.301], [-18.926, 2.554, 13.316], [-25.864, 2.486, 13.315], [-3.337, 2.556, 13.874], [-10.261, 2.562, 13.84], [-17.2, 2.531, 13.903], [-24.128, 2.507, 13.897], [-27.595, 2.456, 13.889], [-6.799, 2.497, 13.885], [-13.716, 2.45, 13.892], [-20.658, 2.425, 13.853], [-1.601, 2.489, 14.398], [-8.541, 2.46, 14.398], [-15.455, 2.5, 14.403], [-22.385, 2.514, 14.403], [-3.781, 3.407, 15.243], [-10.698, 3.582, 15.087], [-17.666, 3.17, 15.379], [-24.614, 3.149, 15.362], [-6.308, 1.96, 15.388], [-13.25, 1.735, 15.336], [-20.224, 1.41, 15.107], [-27.14, 1.718, 15.324], [-4.02, 3.9, 17.829], [-27.262, 1.462, 17.769], [-13.277, 3.894, 17.908], [-8.8, 1.363, 17.9], [-22.497, 3.948, 17.896], [-18.041, 1.388, 17.905], [-6.331, 2.65, 17.822], [-29.579, 0.222, 17.874], [-15.539, 2.696, 17.896], [-11.065, 0.174, 17.897], [-24.792, 2.752, 17.806], [-20.32, 0.224, 17.869], [-4.137, 1.438, 17.928], [-27.122, 4.008, 17.926], [-13.376, 1.426, 17.799], [-8.61, 3.908, 17.877], [-22.623, 1.483, 17.909], [-17.848, 3.928, 17.819], [-6.536, 0.151, 17.794], [-29.486, 2.719, 17.783], [-15.764, 0.199, 17.732], [-10.995, 2.672, 17.805], [-24.994, 0.255, 17.795], [-20.249, 2.725, 17.782], [-5.616, 1.329, 20.026], [-28.583, 3.838, 20.034], [-14.846, 1.381, 19.987], [-10.088, 3.86, 20.025], [-24.094, 1.378, 20.016], [-19.316, 3.89, 19.982], [-7.986, 0.099, 20.032], [-3.208, 2.591, 20.024], [-17.237, 0.124, 19.997], [-12.484, 2.616, 20.005], [-26.465, 0.122, 20.023], [-21.706, 2.636, 20.027], [-5.455, 3.824, 19.985], [-28.699, 1.349, 19.99], [-14.73, 3.894, 20.041], [-10.241, 1.377, 20.043], [-23.959, 3.875, 20.018], [-19.482, 1.402, 20.04], [-7.838, 2.595, 20.025], [-3.364, 0.09, 20.034], [-17.089, 2.621, 20.028], [-12.616, 0.121, 20.025], [-26.327, 2.611, 19.998], [-21.845, 0.135, 20.044], [-6.951, 3.793, 22.206], [-30.205, 1.296, 22.206], [-16.196, 3.793, 22.206], [-11.715, 1.296, 22.206], [-25.441, 3.793, 22.206], [-20.96, 1.296, 22.206], [-4.852, 0.047, 22.206], [-27.823, 2.544, 22.206], [-14.097, 0.047, 22.206], [-9.333, 2.544, 22.206], [-23.342, 0.047, 22.206], [-18.578, 2.544, 22.206], [-7.093, 1.296, 22.206], [-30.063, 3.793, 22.206], [-16.338, 1.296, 22.206], [-11.573, 3.793, 22.206], [-25.583, 1.296, 22.206], [-20.818, 3.793, 22.206], [-4.71, 2.544, 22.206], [-27.965, 0.047, 22.206], [-13.956, 2.544, 22.206], [-9.475, 0.047, 22.206], [-23.2, 2.544, 22.206], [-18.72, 0.047, 22.206], [-3.869, 3.793, 24.352], [-27.124, 1.296, 24.352], [-13.114, 3.793, 24.352], [-8.634, 1.296, 24.352], [-22.359, 3.793, 24.352], [-17.878, 1.296, 24.352], [-6.251, 2.544, 24.352], [-29.506, 0.047, 24.352], [-15.496, 2.544, 24.352], [-11.016, 0.047, 24.352], [-24.741, 2.544, 24.352], [-20.261, 0.047, 24.352], [-4.011, 1.296, 24.352], [-26.982, 3.793, 24.352], [-13.256, 1.296, 24.352], [-8.492, 3.793, 24.352], [-22.501, 1.296, 24.352], [-17.737, 3.793, 24.352], [-6.393, 0.047, 24.352], [-29.364, 2.544, 24.352], [-15.638, 0.047, 24.352], [-10.874, 2.544, 24.352], [-24.883, 0.047, 24.352], [-20.119, 2.544, 24.352]]}, "structure_relaxed_by_DFT": {"cell_angstrom": [[0.284, 4.994, 0.0], [-27.735, 0.0, 0.0], [0.0, 0.0, 29.852]], "elements": ["F", "F", "F", "F", "F", "F", "F", "F", "F", "F", "F", "F", "Al", "Al", "Al", "Al", "Al", "Al", "Al", "Al", "F", "F", "F", "F", "F", "F", "F", "F", "F", "F", "F", "F", "F", "F", "F", "F", "F", "F", "F", "F", "F", "F", "F", "F", "Al", "Al", "Al", "Al", "Al", "Al", "Al", "Al", "F", "F", "F", "F", "F", "F", "F", "F", "F", "F", "F", "F", "F", "F", "F", "F", "F", "F", "F", "F", "F", "F", "F", "F", "Al", "Al", "Al", "Al", "Al", "Al", "Al", "Al", "F", "F", "F", "F", "F", "F", "F", "F", "F", "F", "F", "F", "F", "F", "F", "F", "F", "F", "F", "F", "F", "F", "F", "F", "Al", "Al", "Al", "Al", "Al", "Al", "Al", "Al", "F", "F", "F", "F", "F", "F", "F", "F", "F", "F", "F", "F", "Cu", "Cu", "Cu", "Cu", "Cu", "Cu", "Cu", "Cu", "Cu", "Cu", "Cu", "Cu", "Cu", "Cu", "Cu", "Cu", "Cu", "Cu", "Au", "Au", "Au", "Au", "Au", "Au", "Cu", "Cu", "Cu", "Cu", "Cu", "Cu", "Cu", "Cu", "Cu", "Cu", "Cu", "Cu", "Cu", "Cu", "Cu", "Cu", "Cu", "Cu", "Au", "Au", "Au", "Au", "Au", "Au", "Cu", "Cu", "Cu", "Cu", "Cu", "Cu", "Cu", "Cu", "Cu", "Cu", "Cu", "Cu", "Cu", "Cu", "Cu", "Cu", "Cu", "Cu", "Au", "Au", "Au", "Au", "Au", "Au", "Cu", "Cu", "Cu", "Cu", "Cu", "Cu", "Cu", "Cu", "Cu", "Cu", "Cu", "Cu", "Cu", "Cu", "Cu", "Cu", "Cu", "Cu", "Au", "Au", "Au", "Au", "Au", "Au"], "positions_angstrom": [[-3.936, 0.872, 5.5], [-10.87, 0.872, 5.5], [-17.804, 0.872, 5.5], [-24.737, 0.872, 5.5], [-6.182, 4.122, 5.5], [-13.116, 4.122, 5.5], [-20.05, 4.122, 5.5], [-26.984, 4.122, 5.5], [-1.734, 0.0, 6.392], [-8.668, 0.0, 6.392], [-15.602, 0.0, 6.392], [-22.535, 0.0, 6.392], [-27.438, 4.937, 6.85], [-6.637, 4.937, 6.85], [-13.571, 4.937, 6.85], [-20.505, 4.937, 6.85], [-3.481, 0.057, 6.85], [-10.415, 0.057, 6.85], [-17.348, 0.057, 6.85], [-24.282, 0.057, 6.85], [-4.917, 4.994, 7.476], [-11.851, 4.994, 7.476], [-18.785, 4.994, 7.476], [-25.718, 4.994, 7.476], [-0.208, 1.531, 7.646], [-7.142, 1.531, 7.646], [-14.076, 1.531, 7.646], [-21.009, 1.531, 7.646], [-2.976, 3.464, 7.646], [-9.909, 3.464, 7.646], [-16.843, 3.464, 7.646], [-23.777, 3.464, 7.646], [-0.15, 3.963, 8.249], [-7.084, 3.963, 8.249], [-14.017, 3.963, 8.249], [-20.951, 3.963, 8.249], [-3.035, 1.031, 8.248], [-9.968, 1.031, 8.248], [-16.902, 1.031, 8.248], [-23.836, 1.031, 8.248], [-5.059, 2.497, 8.707], [-11.992, 2.497, 8.707], [-18.926, 2.497, 8.707], [-25.86, 2.497, 8.707], [-3.332, 2.525, 9.167], [-10.266, 2.525, 9.167], [-17.199, 2.525, 9.167], [-24.133, 2.525, 9.167], [-27.587, 2.47, 9.167], [-6.786, 2.47, 9.167], [-13.719, 2.47, 9.167], [-20.653, 2.47, 9.167], [-1.592, 2.497, 9.636], [-8.526, 2.497, 9.636], [-15.459, 2.497, 9.636], [-22.393, 2.497, 9.636], [-6.526, 0.996, 10.129], [-13.46, 0.996, 10.129], [-20.394, 0.996, 10.129], [-27.328, 0.996, 10.129], [-3.591, 3.998, 10.129], [-10.524, 3.998, 10.129], [-17.458, 3.998, 10.129], [-24.392, 3.998, 10.129], [-3.715, 1.525, 10.631], [-10.651, 1.522, 10.628], [-17.572, 1.524, 10.639], [-24.511, 1.524, 10.636], [-6.409, 3.468, 10.637], [-13.342, 3.468, 10.636], [-20.267, 3.473, 10.627], [-27.21, 3.469, 10.636], [-1.447, 5.004, 11.097], [-8.374, 5.014, 11.095], [-15.318, 4.987, 11.137], [-22.26, 4.976, 11.098], [-27.449, 4.964, 11.581], [-6.642, 4.971, 11.573], [-13.571, 4.958, 11.59], [-20.524, 4.955, 11.589], [-3.466, 0.037, 11.58], [-10.395, 0.036, 11.584], [-17.348, 0.031, 11.59], [-24.273, 0.025, 11.58], [-5.198, -0.005, 12.028], [-12.124, -0.012, 12.034], [-19.077, 0.011, 12.035], [-26.004, -0.001, 12.03], [-0.305, 1.462, 12.503], [-7.215, 1.464, 12.514], [-14.145, 1.455, 12.516], [-21.126, 1.482, 12.453], [-2.866, 3.524, 12.467], [-9.789, 3.507, 12.445], [-16.783, 3.54, 12.535], [-23.704, 3.525, 12.511], [-0.071, 4.024, 13.105], [-7.007, 4.045, 13.098], [-13.914, 4.007, 13.113], [-20.89, 3.988, 13.086], [-3.114, 0.981, 13.099], [-10.028, 0.993, 13.086], [-16.999, 0.978, 13.114], [-23.914, 0.958, 13.104], [-5.051, 2.49, 13.243], [-11.979, 2.461, 13.349], [-18.937, 2.53, 13.365], [-25.872, 2.479, 13.271], [-3.336, 2.587, 13.882], [-10.242, 2.6, 13.891], [-17.204, 2.55, 13.935], [-24.147, 2.536, 13.898], [-27.593, 2.437, 13.901], [-6.769, 2.474, 13.883], [-13.711, 2.425, 13.926], [-20.676, 2.383, 13.906], [-1.602, 2.499, 14.375], [-8.512, 2.483, 14.384], [-15.454, 2.498, 14.376], [-22.408, 2.5, 14.397], [-3.802, 3.644, 15.073], [-10.651, 3.784, 14.981], [-17.643, 3.372, 15.309], [-24.66, 3.383, 15.224], [-6.241, 1.77, 15.276], [-13.274, 1.507, 15.239], [-20.273, 1.176, 14.975], [-27.125, 1.532, 15.207], [-4.011, 3.87, 17.77], [-27.259, 1.407, 17.755], [-13.27, 3.869, 17.822], [-8.786, 1.362, 17.814], [-22.479, 3.927, 17.795], [-18.024, 1.387, 17.823], [-6.31, 2.63, 17.807], [-29.561, 0.178, 17.798], [-15.536, 2.675, 17.816], [-11.062, 0.156, 17.8], [-24.772, 2.718, 17.798], [-20.314, 0.21, 17.785], [-4.121, 1.409, 17.828], [-27.104, 3.95, 17.83], [-13.371, 1.405, 17.747], [-8.618, 3.905, 17.832], [-22.607, 1.464, 17.807], [-17.849, 3.926, 17.76], [-6.528, 0.129, 17.734], [-29.477, 2.677, 17.708], [-15.758, 0.18, 17.674], [-10.993, 2.651, 17.726], [-24.978, 0.225, 17.73], [-20.234, 2.711, 17.699], [-5.6, 1.33, 19.939], [-28.571, 3.836, 19.941], [-14.838, 1.359, 19.919], [-10.084, 3.84, 19.947], [-24.078, 1.366, 19.94], [-19.31, 3.868, 19.918], [-7.978, 0.089, 19.946], [-3.205, 2.586, 19.932], [-17.222, 0.112, 19.919], [-12.472, 2.598, 19.923], [-26.462, 0.107, 19.928], [-21.695, 2.62, 19.934], [-5.449, 3.831, 19.928], [-28.702, 1.348, 19.926], [-14.715, 3.872, 19.944], [-10.231, 1.352, 19.945], [-23.94, 3.868, 19.94], [-19.47, 1.379, 19.935], [-7.837, 2.583, 19.951], [-3.353, 0.086, 19.946], [-17.079, 2.61, 19.942], [-12.604, 0.103, 19.935], [-26.321, 2.601, 19.933], [-21.834, 0.121, 19.949], [-6.937, 3.804, 22.106], [-30.191, 1.306, 22.106], [-16.182, 3.804, 22.106], [-11.701, 1.306, 22.106], [-25.427, 3.804, 22.106], [-20.946, 1.306, 22.106], [-4.839, 0.058, 22.106], [-27.809, 2.555, 22.106], [-14.084, 0.058, 22.106], [-9.319, 2.555, 22.106], [-23.329, 0.058, 22.106], [-18.564, 2.555, 22.106], [-7.079, 1.307, 22.106], [-30.05, 3.804, 22.106], [-16.324, 1.307, 22.106], [-11.56, 3.804, 22.106], [-25.569, 1.307, 22.106], [-20.804, 3.804, 22.106], [-4.697, 2.555, 22.106], [-27.951, 0.058, 22.106], [-13.942, 2.555, 22.106], [-9.461, 0.058, 22.106], [-23.187, 2.555, 22.106], [-18.706, 0.058, 22.106], [-3.855, 3.804, 24.252], [-27.11, 1.306, 24.252], [-13.1, 3.804, 24.252], [-8.62, 1.306, 24.252], [-22.345, 3.804, 24.252], [-17.865, 1.306, 24.252], [-6.238, 2.555, 24.252], [-29.492, 0.058, 24.252], [-15.482, 2.555, 24.252], [-11.002, 0.058, 24.252], [-24.728, 2.555, 24.252], [-20.247, 0.058, 24.252], [-3.997, 1.306, 24.252], [-26.968, 3.804, 24.252], [-13.242, 1.306, 24.252], [-8.478, 3.804, 24.252], [-22.487, 1.306, 24.252], [-17.723, 3.804, 24.252], [-6.379, 0.058, 24.252], [-29.35, 2.555, 24.252], [-15.624, 0.058, 24.252], [-10.86, 2.555, 24.252], [-24.869, 0.058, 24.252], [-20.105, 2.555, 24.252]]}, "run_times": ["search of a film's placings with PET-MAD (224 atoms): 155 s on 16 vCPUs (AMD EPYC).", "r²SCAN+rVV10 relaxation of a slab, 5 runs (96 to 224 atoms): 126 to 1,148 s each on 16 vCPUs (AMD EPYC, Intel Xeon).", "r²SCAN+rVV10 levels of a slab (224 atoms): 168 s on 16 vCPUs (AMD EPYC)."]}